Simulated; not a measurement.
{"formula": "CeThS4", "space_group": "P4/mmm", "property": "elastic stiffness", "method": {"name": "r²SCAN, from the stresses under strains of about 1% with the atoms relaxed, at 0 K", "program": "dft", "known_error": "In our tests of r²SCAN on semiconductors and insulators without moments, the bulk modulus was typically 6% from the measured one (167 crystals), and the shear modulus 4%, mostly too high (57)."}, "notes": ["The constants are the independent ones, in Voigt's notation, with x along a and y in the plane of a and b.", "The first three moduli are a polycrystal's, as Hill's means of Reuss's and Voigt's bounds, and they give the sound speeds and the Debye temperature. The hydrostatic bulk modulus is a single crystal's, in the limit of zero pressure. The minimum conductivity is Cahill's estimate of what vibrations alone would carry in the same solid fully disordered, at high temperature, and isn't the crystal's.", "An elastically stable crystal can still have unstable vibrations.", "The values leave out spin–orbit coupling.", "The remaining notes are on the crystal's structure and ground state.", "r²SCAN leaves the 4f electron of trivalent Ce at the Fermi level, which can make an insulator a metal. A partly filled 4f shell has several states in r²SCAN, and a calculation can end in one that is up to 0.1 eV per atom above the lowest."], "caution": "The crystal's structure or ground state is in some doubt; see the notes after the results.", "structure": {"cell": {"a": 4.685, "c": 6.619}, "sites": [["Ce", "1a", 0, 0, 0], ["Th", "1d", 0.5, 0.5, 0.5], ["S", "4i", 0, 0.5, 0.247]], "relaxed_in": "r²SCAN", "starting_structure": "a calculated one from the Alexandria database"}, "values": {"bulk_modulus_GPa": 87.2, "shear_modulus_GPa": 27.9, "young_modulus_GPa": 75.5, "poisson_ratio": 0.36, "elastically_stable": true, "elastic_constants_GPa": {"C11": 123, "C12": 87.2, "C13": 51.5, "C33": 159, "C44": 17.1, "C66": 53.8}, "density_g_per_cm3": 5.72, "hydrostatic_bulk_modulus_GPa": 87.2, "bulk_modulus_bounds_GPa": [87.2, 87.2], "shear_modulus_bounds_GPa": [23.8, 31.9], "universal_anisotropy_index": 1.7, "bulk_over_shear_modulus": 3.13, "young_moduli_along_x_y_z_GPa": [59.5, 59.5, 133], "linear_compressibilities_along_x_y_z_per_TPa": [3.82, 3.82, 3.82], "longitudinal_sound_speed_km_per_s": 4.66, "transverse_sound_speed_km_per_s": 2.21, "mean_sound_speed_km_per_s": 2.48, "debye_temperature_K": 256, "minimum_lattice_thermal_conductivity_W_per_m_K": 0.6}, "ground_state": {"method": "r²SCAN", "program": "dft", "energy_above_hull_meV_per_atom": 28, "magnetic_order": "none"}, "notes_on_the_results": {"notes": ["The remaining notes are on the crystal's structure and ground state.", "At its size, the gap in r²SCAN is typically 20 to 40% too narrow, by our tests, and can be under half the real one.", "Its Ce comes out tetravalent, with no moment, which is doubtful in a compound without N, O, F or Cl: in our tests Ce was trivalent in all 30 such compounds that had a gap and a measured structure, though most of their formulas ask for that. So the real crystal, if it exists, may have moments on Ce, and then a narrower gap or none, whatever the method's usual error."]}, "run_times": {"this_property": ["r²SCAN relaxation in a fixed cell for the elastic constants, 4 runs (6 atoms, 392 k-points): from 9 s (2 steps) to 12 s (3 steps) on 16 vCPUs (Intel Xeon), summing to 41 s.", "r²SCAN relaxation in a fixed cell for the elastic constants (6 atoms, 392 k-points, 1 step): 10 s on 4 vCPUs (Intel Xeon).", "Together these used 12 vCPU-minutes."]}}